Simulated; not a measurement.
{"formula": "Cs2NaTiOF5", "space_group": "I4mm", "property": "spin–orbit splittings at the band edges", "method": {"name": "r²SCAN with spin–orbit coupling", "program": "dft", "known_error": "In our tests on 11 semiconductors with no atom heavier than tellurium, r²SCAN's split-off energies were typically 5% under the measured ones (in Carrier and Wei, arXiv:cond-mat/0403409), while its gaps are usually too narrow, and its spin splittings have had only one test against measurement (Sakano et al., arXiv:1205.3005)."}, "notes": ["The bands, and so the gap, were made self-consistent with spin–orbit coupling, with no atom moved.", "Coordinates of k are in the reciprocal axes of the conventional cell.", "The remaining notes are on the crystal's structure and ground state.", "In a wide-gap oxide of Ti, V, Nb, Ta, Mo or W, the gap in r²SCAN is typically 0 to 15% below the measured edge of absorption, by our tests."], "values": {"r²SCAN_gap_without_the_coupling_eV": 4.45, "r²SCAN_gap_with_the_coupling_eV": 4.43, "valence_top_at": "zone-boundary point k = (0, 0, 1)", "conduction_bottom_at": "zone-boundary point k = (0, 0, 1)", "valence_spin_splitting_meV": 0, "valence_spin_splitting_coefficient_α_eV_Å": "under 0.05", "conduction_spin_splitting_meV": 0, "conduction_spin_splitting_coefficient_α_eV_Å": "under 0.05"}, "structure": {"cell": {"a": 6.206, "c": 8.706}, "sites": [["Cs", "4b", 0, 0.5, 0], ["Na", "2a", 0, 0, 0.2505], ["Ti", "2a", 0, 0, 0.733], ["O", "2a", 0, 0, 0.5382], ["F", "2a", 0, 0, 0.9789], ["F", "8c", 0.2215, 0.2215, 0.7559]], "relaxed_in": "r²SCAN", "starting_structure": "a calculated one from the Open Quantum Materials Database"}, "ground_state": {"method": "r²SCAN", "program": "dft", "energy_above_hull_meV_per_atom": 0, "magnetic_order": "none"}, "notes_on_the_results": {"notes": ["Without the coupling, neither edge is a threefold level that lies clear of the other bands, so no split-off energy is given.", "Spins at the valence edge: the band's two branches lie within 1 meV of each other. Near the zone-boundary point k = (0, 0, 1) they have no splitting that is linear in k, or one with a coefficient under 0.05 eV Å. The fit gives about 0.014, which is too small to be resolved here.", "Spins at the conduction edge: the band's two branches lie within 1 meV of each other. Near the zone-boundary point k = (0, 0, 1) they have no splitting that is linear in k, or one with a coefficient under 0.05 eV Å."]}, "run_times": {"this_property": ["r²SCAN+SOC single point with band energies (10 atoms, 75 k-points, with a search for the band edges over many further k-points): 14 s on 16 vCPUs (AMD EPYC)."]}}